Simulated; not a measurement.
{"series": "Loss of F from GeFₙCl₄₋ₙ as a radical, in the gas", "what_changes": "the number of F ligands, n", "about": "These values are gathered from the members' own records, and the series may have further members that aren't given here. A pair of members is compared in the methods that have both. The methods disagree on it if two put it in opposite orders, each by more than any stated margin, and it's otherwise too close to tell if one is within that margin. Signs are counted likewise. A percentage is null where the mean size is within the margin. Agreement between methods doesn't show that they're right.", "quantities": [{"quantity": "the reaction's enthalpy at 298 K, in kJ/mol", "methods_and_checks": ["Single points, in Gaussian bases, on PBE0-D3(BJ) structures, with shared vibrational and spin–orbit terms. CCSD(T) is in a triple-zeta basis, with MP2's correction to quadruple zeta. A member may never have been made. The check that follows covers only the members that are marked as within it. On 36 measured main-group bond enthalpies (nearly all to H, halogens or alkyls, and none of them to Ga or In), ωB97M-V is off by a mean of 10 kJ/mol (3.1%), and passes the marks that were set beforehand."], "members": [{"member": "GeFCl3", "note": "It's within the check.", "ωB97M-V": 493.7, "PBE0-D3(BJ)": 478.9, "r²SCAN-D4": 487.0, "ωB97M(2)": 503.2, "CCSD(T)": 503.8}, {"member": "GeF2Cl2", "note": "It's within the check.", "ωB97M-V": 500.1, "PBE0-D3(BJ)": 487.0, "r²SCAN-D4": 494.8, "ωB97M(2)": 509.4, "CCSD(T)": 513.0}, {"member": "GeF3Cl", "note": "It's within the check.", "ωB97M-V": 504.7, "PBE0-D3(BJ)": 493.5, "r²SCAN-D4": 500.9, "ωB97M(2)": 513.8, "CCSD(T)": 520.4}, {"member": "GeF4", "note": "It's within the check.", "ωB97M-V": 507.8, "PBE0-D3(BJ)": 498.4, "r²SCAN-D4": 505.4, "ωB97M(2)": 516.2, "CCSD(T)": 526.0}], "agreement": {"margin": 4.0, "all methods": {"on_each_member's_sign": {"agree": 4, "disagree": 0}, "on_each_pair's_order": {"agree": 5, "disagree": 0, "too_close_to_tell": 1}}, "PBE0-D3(BJ) against ωB97M-V": {"on_each_member's_sign": {"agree": 4, "disagree": 0}, "on_each_pair's_order": {"agree": 5, "disagree": 0, "too_close_to_tell": 1}, "mean_difference": -12.1, "mean_absolute_difference_as_percent_of_the_mean_size": 2.4, "mean_absolute_difference_in_changes_between_members_as_percent_of_their_mean_size": 38.6}, "r²SCAN-D4 against ωB97M-V": {"on_each_member's_sign": {"agree": 4, "disagree": 0}, "on_each_pair's_order": {"agree": 5, "disagree": 0, "too_close_to_tell": 1}, "mean_difference": -4.55, "mean_absolute_difference_as_percent_of_the_mean_size": 0.9, "mean_absolute_difference_in_changes_between_members_as_percent_of_their_mean_size": 30.7}, "ωB97M(2) against ωB97M-V": {"on_each_member's_sign": {"agree": 4, "disagree": 0}, "on_each_pair's_order": {"agree": 5, "disagree": 0, "too_close_to_tell": 1}, "mean_difference": 9.07, "mean_absolute_difference_as_percent_of_the_mean_size": 1.8, "mean_absolute_difference_in_changes_between_members_as_percent_of_their_mean_size": 7.5}, "CCSD(T) against ωB97M-V": {"on_each_member's_sign": {"agree": 4, "disagree": 0}, "on_each_pair's_order": {"agree": 5, "disagree": 0, "too_close_to_tell": 1}, "mean_difference": 14.2, "mean_absolute_difference_as_percent_of_the_mean_size": 2.8, "mean_absolute_difference_in_changes_between_members_as_percent_of_their_mean_size": 57.8}}}, {"quantity": "the length of the bond that breaks, in Å", "methods_and_checks": ["Relaxed in PBE0-D3(BJ), in the DFT code. On 33 measured gas-phase bond lengths, PBE0-D3(BJ) is off by a mean of 0.009 Å (0.5%), and passes the marks that were set beforehand."], "members": [{"member": "GeFCl3", "PBE0-D3(BJ)": 1.706}, {"member": "GeF2Cl2", "PBE0-D3(BJ)": 1.7}, {"member": "GeF3Cl", "PBE0-D3(BJ)": 1.693}, {"member": "GeF4", "PBE0-D3(BJ)": 1.686}]}]}